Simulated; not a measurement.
{"formula": "SrFe4Si6", "space_group": "I-42m", "property": "orbital make-up of the electronic states", "method": {"name": "r²SCAN, with Löwdin's projections of the states", "program": "our DFT code", "known_error": "In our tests on 61 crystals, our DFT code and VASP agreed within 0.05 eV on a centre and 1 point on a share nine times in ten, but another choice of orbitals often changes a share by 10 to 60% of itself, and typically moves a centre by 0.1 eV, or by 0.3 for an early metal's d and 0.7 for a metal's p."}, "notes": ["Our DFT code projects the states on free atoms' orbitals, made orthogonal by Löwdin's method, and our own script averages over energy, so counts and shares are approximate.", "A shell's centre is the mean energy of the middle 80% of its filled states, over all its element's atoms, and its marks are the means around their 10% and 90% points. Its count includes its share of the bonds, so a formally empty shell has one too.", "Energies are from the Fermi level, and states are counted down to −12 eV, or −17 for Si 3p. A shell may have gaps between its marks, so its centre is a mean and needn't be a level. Weight in a distant band can pull a mark far out, and the centre too.", "Densities of states are of both spins, and are converged to about 5%, except beside narrow peaks and in dips. Those at the Fermi level are averaged over about 0.1 eV, so beside a steep edge they take in its tail.", "The rest of the states lies in shells that aren't named, such as most elements' outer s, or in no orbital, as between the atoms. Most metals' empty p shells aren't projected on, so their neighbours' counts and shares take in part of that weight.", "The empty d shell of Sr is projected on for the shares, and not for the counts.", "The d shell of Sr is wide enough to take in part of the neighbours' states, so its weight at the Fermi level can be too high.", "The remaining notes are on the crystal's structure and ground state.", "r²SCAN puts the magnetic metals Cr, Fe and Co too low in energy beside many of their compounds, so one that has been made can seem unstable, most of all where that element is among its competing phases.", "r²SCAN can give a metal moments that are too large, or that the real one lacks, and can choose the wrong order."], "caution": "The crystal's structure or ground state is in some doubt; see the notes after the results.", "structure": {"cell": {"a": 6.142, "c": 8.439}, "sites": [["Sr", "2a", 0, 0, 0], ["Fe", "8i", 0.1569, 0.1569, 0.4094], ["Si", "4c", 0, 0.5, 0], ["Si", "8i", 0.1877, 0.1877, 0.6991]], "relaxed_in": "r²SCAN", "starting_structure": "a guess, made by putting other elements into a known structure and scaling its cell"}, "values": {"filled_shells": {"Fe 3d": {"electrons_per_atom": 7.0, "centre_eV": -2.06, "lower_mark_eV": -4.4, "upper_mark_eV": -0.6}, "Si 3p": {"electrons_per_atom": 2.8, "centre_eV": -3.46, "lower_mark_eV": -7.9, "upper_mark_eV": -0.9}}, "states_at_the_fermi_level_per_eV_per_atom": 0.07, "mean_states_per_eV_per_atom_in_ranges_from_the_fermi_level": {"−1.5 to 0 eV": 0.93, "−0.3 to 0 eV": 0.44, "0 to 0.3 eV": 0.22, "0 to 1.5 eV": 0.4}, "shares_at_the_fermi_level_percent": {"Fe 3d": 69, "Si 3p": 20, "Sr 4d": 4, "the rest": 7}, "states_at_the_fermi_level_per_eV_per_atom_of_its_element": {"Sr 4d": 0.032, "Fe 3d": 0.13, "Si 3p": 0.025}}, "ground_state": {"method": "r²SCAN", "program": "our DFT code", "energy_above_hull_meV_per_atom": 224, "magnetic_order": "antiferromagnetic"}, "notes_on_the_results": {"notes": ["Within 1.5 eV of the Fermi level the density of states, per eV and atom and averaged over about 0.1 eV, is highest (1.61) at −1.35 eV. It stays above half of that from −1.98 to −0.73 eV, which reaches beyond those 1.5 eV. Within 1.5 eV of the Fermi level it is lowest (0.070) at +0.05 eV.", "The remaining notes are on the crystal's structure and ground state.", "In its magnetic order, a distortion strains the crystal by up to 0.6% and shifts atoms by up to 0.10 Å, which is averaged out in the structure that is given."]}, "run_times": {"this_property": ["Our DFT code, r²SCAN single point with density of states, 2 runs (22 atoms, 100 k-points, 968-point k-mesh for the density of states, spin-polarised): 3.6 to 4.3 min each on 16 vCPUs (AMD EPYC).", "Of these, the runs added for the analysis of the shells (methods run: r²SCAN) used 58 vCPU-minutes.", "Of these, the runs added for the analysis of the Fermi level (methods run: r²SCAN) used 69 vCPU-minutes.", "A calculation may also rest on runs that weren't added for it."]}}